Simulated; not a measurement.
{"formula": "Cs2GeVF6", "space_group": "Fm-3m", "property": "band gap", "method": {"name": "HSE06, without phonons or spin–orbit coupling", "program": "dft", "known_error": "In our tests on 44 magnetic insulators of 3d metals, HSE06 missed the measured gap, mostly an edge of absorption, by 0.7 eV on average, and was usually too wide."}, "notes": ["The least direct gap is taken within one spin.", "HSE06's band edges were sought on its k-mesh, at points where the ground state's bands lie at or near their edges, and where its own levels pointed to a narrower gap. So a place that symmetry doesn't fix is usually taken from those bands, and is only rough.", "Excitations within a partly filled d shell can absorb light far below this gap.", "Coordinates of k are in the reciprocal axes of the conventional cell.", "The remaining notes are on the crystal's structure and ground state.", "r²SCAN+U can choose the wrong magnetic order, or give one to a crystal that really has none."], "caution": "The crystal's structure or ground state is in some doubt; see the notes after the results.", "structure": {"cell": {"a": 8.778}, "sites": [["Cs", "8c", 0.25, 0.25, 0.25], ["Ge", "4a", 0, 0, 0], ["V", "4b", 0.5, 0.5, 0.5], ["F", "24e", 0.2585, 0, 0]], "relaxed_in": "r²SCAN+U (U = 1 eV on V)", "starting_structure": "a calculated one from the Alexandria database"}, "values": {"band_gap_eV": 3.4, "gap_type": "indirect", "valence_top_at": "X", "conduction_bottom_at": "near k = (0.43, 0, 0)", "least_direct_gap_eV": 3.47, "least_direct_gap_at": "near k = (0.43, 0, 0)", "sizes_of_the_largest_moments_within_atomic_spheres_μB": {"V": 2.31}}, "ground_state": {"method": "r²SCAN+U", "program": "dft", "energy_above_hull_meV_per_atom": 190, "band_gap_eV": 2.46, "magnetic_order": "ferromagnetic", "kind_of_order_is_decided_in_this_method": false}, "notes_on_the_results": {"notes": ["Both edges belong to the majority spin.", "The remaining notes are on the crystal's structure and ground state.", "The magnetic order is undecided, since the lowest states are too close to rank with confidence.", "The gap depends on the order: in r²SCAN+U and on the same k-points, another state, with opposed spins and no net moment, has a gap that is 0.12 eV wider."]}, "run_times": {"this_property": ["HSE06 single point with band energies (10 atoms, 4×4×4 k-mesh, bands at 1 k-point, spin-polarised): 13 s on 16 vCPUs (Intel Xeon)."]}}